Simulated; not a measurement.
{"formula": "Sr2Pd3AgSn4", "space_group": "P-4m2", "property": "optical response and colour of a metal", "method": {"name": "r²SCAN", "program": "dft", "known_error": "In our tests on 21 metals, its reflectance near 633 nm missed the measured one by 4 percentage points in the median, but by 19 to 28 in copper, TiN and AuAl₂, and in an earlier test by 38 in VN."}, "notes": ["The spectrum is that of independent particles, without local fields or spin–orbit coupling. The free electrons' damping isn't calculated, but taken as 0.1 eV. The transitions between bands are smeared by 0.1 eV, and their lifetimes, which would smooth peaks and dips, are left out.", "A reflectance is a flat surface's at normal incidence, and the colour is that of its mirror reflection in daylight. They and ε are means over polarisations. The film is free-standing and has that mean ε, and the sunlight is AM1.5G. The sphere is far smaller than the wavelength, and a value for a range is a mean over photon energy.", "The lowest plasmon is taken as the first energy at which ε₁ rises through zero with an ε₂ under 2, or under 5 if that zero is sharp. The strongest peak of energy loss can lie far higher. Over 8 eV ε₁ often grazes zero, so the plasmon can be many eV wide, and another zero could have counted. Its energy hasn't been tested against measurement."], "values": {"unscreened_plasma_energy_of_free_electrons_eV": 4.92, "least_unscreened_plasma_energy_over_polarisations_eV": 3.62, "polarisation_of_plasmon_and_onset": "across c", "lowest_plasmon_eV": 11.62, "interband_onset_eV": null, "reflectance_percent": {"450 nm": 44, "550 nm": 64, "633 nm": 70, "650 nm": 71}, "permittivity_at_633_nm": {"ε1": -11, "ε2": 9.0}, "interband_ε2": {"0.5 eV": 72, "0.75 eV": 35, "1 eV": 27, "1.25 eV": 23, "1.5 eV": 18, "2 eV": 8.3, "3 eV": 4.5, "5 eV": 6.1}, "plasmonic_quality_−ε1/ε2_at_633_nm": 1.2, "colour_CIELAB": {"L*": 84, "a*": -2, "b*": 18, "C*": 18}, "sunlight_absorbed_by_an_opaque_piece_percent": 33, "daylight_through_a_10_nm_film_percent": 46, "width_of_hyperbolic_range_eV": 0.0, "absorption_of_a_small_sphere_in_water_um2_per_um3": {"400 to 700 nm": 38, "700 to 1350 nm": 4.7}, "mean_interband_ε2_from_800_to_2500_nm": 31}, "structure": {"cell": {"a": 4.655, "c": 10.935}, "sites": [["Sr", "2g", 0, 0.5, 0.2471], ["Pd", "1a", 0, 0, 0], ["Pd", "2g", 0, 0.5, 0.6266], ["Ag", "1b", 0.5, 0.5, 0], ["Sn", "1c", 0.5, 0.5, 0.5], ["Sn", "1d", 0, 0, 0.5], ["Sn", "2g", 0, 0.5, 0.8703]], "relaxed_in": "r²SCAN", "starting_structure": "a calculated one from the Alexandria database"}, "ground_state": {"method": "r²SCAN", "program": "dft", "energy_above_hull_meV_per_atom": 12, "magnetic_order": "none"}, "notes_on_the_results": {"notes": ["The free electrons' plasma energy is 4.92 eV (5.5 across c and 3.6 along c). The plasmon is given for light polarised across c, where the crystal conducts best. That polarisation's ε₁ first rises through zero at 3.19 eV, but with an ε₂ of 5.1 that is too damped to count as a plasmon. The lowest zero that is sharp, or has little loss, is the plasmon at 11.62 eV. By axis, the lowest plasmons are: none under 8 eV (a zero at 3.19 eV is too damped) across c and 2.98 eV along c.", "Up to 8 eV, the mean ε₂ of the transitions between bands has a local peak of 7.6 at 4.2 eV. For light polarised across c, the ε₂ of the transitions between bands is already over 1 at 0.3 eV, the lowest energy that is looked at, so no onset is given. A clear window, in which it stays under 1 just above the plasmon, is looked for only where the plasmon lies under 5 eV.", "Between 0.5 and 5 eV, a small sphere of it in water absorbs with its most prominent peak at 2.72 eV, where its cross-section for each volume is 62 μm² per μm³ and ε is −3.0 + 3.2i for the polarisation that absorbs most. By 5 eV that cross-section has risen further, to 75. The sphere's plasmon needs ε₁ near −3.5 and a small ε₂.", "From 4.41 eV to 4.64 eV, ε₁ is negative for one polarisation and positive for another, and that is the widest of several such stretches. But to count as hyperbolic it has to be larger in size than ε₂ in both, and no such range is 0.05 eV wide. Within that stretch it comes nearest at 4.48 eV, where ε is 0.32 + 7.1i across c and −0.42 + 8.3i along c."]}, "run_times": {"this_property": ["r²SCAN single point with independent-particle optics (10 atoms, 256 k-points, 128-point k-mesh for the optics, 170 bands, k·p interpolation between the k-points): 2.8 min on 4 vCPUs (AMD EPYC)."]}}